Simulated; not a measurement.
{"formula": "Zn4MnTe5", "space_group": "I-4", "property": "lattice thermal conductivity", "of": {"temperature_K": 600}, "method": {"name": "the phonons' Boltzmann equation with three-phonon, four-phonon and isotope scattering but none by spins, and wave-like tunnelling between branches, on forces from r²SCAN+rVV10", "program": "The DFT code, phono3py 4.13 and FourPhonon 1.3, with our own scripts for the force constants", "known_error": "In our tests near 300 K, some in PBEsol, crystals that were too anharmonic for this method or had imaginary modes came out at 0.3 to 4 times the measured value."}, "notes": ["The crystal is taken as perfectly ordered, and any mixing of its elements on one kind of site, as in a solid solution, would usually lower the conductivity, and greatly if their masses differ widely.", "The forces are those of the antiferromagnetic state that was calculated, at 0 K. Heat that the spins carry is left out, and so is their scattering of phonons. That scattering would lower the lattice's part, above all where the spins are disordered. In our test at 300 K, MnF₂, MnO and MnTe, and NiO and Fe₂O₃ with a U, came out at 0.7 to 1.4 times their measured conductivities, but Cr₂O₃ at 3.4 times.", "An element's sites are numbered in the order in which the structure lists them.", "Wavevectors q are in the reciprocal axes of the conventional cell.", "The values leave out spin–orbit coupling.", "The remaining notes are on the crystal's structure and ground state.", "Without a U, the gap in r²SCAN+rVV10 of a compound with moments on an open d shell can be several times too narrow.", "With spin–orbit coupling a gap in r²SCAN+rVV10 is usually too narrow, so it needn't be nearer the real one than the gap without.", "r²SCAN+rVV10 can choose the wrong magnetic order, or give one to a crystal that really has none."], "caution": "Some of these results are doubtful; see the notes after them.", "values": {"conductivity_W_per_m_K": null}, "structure": {"cell": {"a": 9.679, "c": 6.128}, "sites": [["Zn", "8g", 0.0999, 0.3022, 0.5005], ["Mn", "2a", 0, 0, 0], ["Te", "2c", 0, 0.5, 0.25], ["Te", "8g", 0.1025, 0.7964, 0.7428]], "relaxed_in": "r²SCAN+rVV10", "starting_structure": "a calculated one, made by putting other elements into a structure from the Materials Project or the Crystallography Open Database and relaxing it with the learned potential PET-OMat"}, "ground_state": {"method": "r²SCAN+rVV10", "program": "dft", "energy_above_hull_meV_per_atom": 13, "magnetic_order": "antiferromagnetic"}, "notes_on_the_results": {"notes": ["The conductivity isn't settled, since in displacements as large as thermal motion's at 600 K the cubic forces are 31.3% of the harmonic ones, and we trust force constants of the lattice at rest only up to 30%. Its phonons' widths are on average 3.2% of their frequencies. The fitted force constants give no imaginary phonon.", "The solution itself came to 5.76 W/(m K), as a mean over directions. That and the figures below may be far off, and count as no values. In our tests, crystals that were too anharmonic mostly came out at 0.4 to 0.9 times their measured conductivities, but CuI at 4 times. The force constants were fitted to the forces in 70 randomly displaced supercells, with Born charges found by perturbation theory with PBEsol+U, on the crystal as relaxed in that, with a U of 3.9 eV on Mn.", "By direction, the solution came to 5.88 W/(m K) in the plane of a and b, and 5.53 along c.", "The heat capacity is 1.43 MJ/(m³ K). In displacements as large as classical thermal motion's, the cubic forces are 31% of the harmonic ones. The strongest bonds set that figure, which says little of a loosely held atom. Over all the modes, most of which carry little heat, the phonons' widths are on average 3.2% of their frequencies, and would be 1.2% without four-phonon scattering. Four-phonon collisions make 33% of the scattering of those that carry the heat.", "Half of the heat is carried by phonons below 28 cm⁻¹, and nine tenths below 69, in a spectrum that reaches 210 and whose widest gap runs from 141 to 165. Half is carried by free paths of over 170 nm, in modes that hold 0.59% of the heat capacity. Half is carried by phonons that are faster than 2.1 km/s, and half by those that live longer than 80 ps. These medians follow whichever modes still carry the heat, so more scattering can raise them.", "By frequency, in steps of 10 cm⁻¹ from zero, the shares of the heat are 3, 26, 30, 18, 7, 3, 3, 2 and 3%, with 5% above 90. By branch, counted from the lowest at each wavevector, the first 6 carry 30, 29, 24, 1, 0 and 1%, and the other 24 together 14%.", "These are the 8 modes with the largest shares of the heat on this mesh of 882 wavevectors, each with its number of equivalent wavevectors, its frequency, speed and lifetime, and their joint share: branch 3 at q = (1/7, 0, 0), ×4, 18 cm⁻¹, 3.7 km/s, 220 ps, 5.7%; branch 3 at q = (1/7, 0, 1/9), ×8, 30 cm⁻¹, 3.8 km/s, 100 ps, 5.6%; branch 2 at q = (1/7, 0, 1/9), ×8, 17 cm⁻¹, 2.4 km/s, 170 ps, 3.7%; branch 3 at q = (1/7, 1/7, 0), ×4, 26 cm⁻¹, 3.7 km/s, 130 ps, 3.0%; branch 2 at q = (1/7, 1/7, 1/9), ×8, 19 cm⁻¹, 2.3 km/s, 160 ps, 2.9%; branch 1 at q = (1/7, 0, 0), ×4, 10 cm⁻¹, 2.3 km/s, 270 ps, 2.7%; branch 3 at q = (1/7, 1/7, 1/9), ×8, 36 cm⁻¹, 3.8 km/s, 46 ps, 2.2%; branch 3 at q = (0, 0, 1/9), ×2, 21 cm⁻¹, 3.5 km/s, 140 ps, 2.2%. The modes nearest Γ also stand for the longer waves that the mesh misses, so their shares, and those of the lowest frequencies, depend on the mesh. The four-phonon rates are sampled at random, so the lifetime and share of a mode that is scattered mostly that way can be far off.", "It would be 56% higher without four-phonon scattering, 1% higher with one isotope of each element, and 1% higher by relaxation times. Tunnelling between modes gives 3% of it, or 0.17 W/(m K), which is left out of the shares of the heat above. Our own correction for the longest sound waves, which phono3py's mesh samples poorly, gives 14% of the conductivity. In grains of 100 nm, whose walls scatter every phonon, it is 2.59 W/(m K), or 45% as much. That includes 0.18 W/(m K) of tunnelling, which was calculated again with the walls' scattering added to the modes' widths. Of the heat in those grains, tunnelling aside, half is carried below 38 cm⁻¹ and nine tenths below 91, and the lowest three branches carry 64%. With tunnelling, the conductivity within such a grain is 2.63 W/(m K) along a, 2.63 along b and 2.50 along c. Tunnelling isn't calculated again for the mean values without four-phonon scattering and with one isotope of each element, but is held at 0.17 W/(m K).", "By the fitted force constants, the lowest optical mode at Γ is 59 cm⁻¹, moving the atoms mostly perpendicular to c, with 56% of its kinetic energy on Te (49% on Te2) and 40% on Zn; and the lowest mode of the waves that double the cell, at q = (1/2, 1/2, 0), is 37 cm⁻¹, moving the atoms mostly perpendicular to c, with 63% of its kinetic energy on Te (40% on Te2 and 23% on Te1) and 36% on Zn. Under 40 cm⁻¹ the fit can be off by tens of cm⁻¹, and can hide a weak instability. A mode can be low because its atoms are heavy, so these shares needn't show which atom is held most loosely.", "A separate calculation of its harmonic spectrum, by frozen waves, found no imaginary mode at its own wavevectors.", "The remaining notes are on the crystal's structure and ground state.", "The ground state's band edges weren't searched for again with spin–orbit coupling, so its gap with that may be too wide."]}, "run_times": {"this_property": ["Drawing of randomly displaced supercells: 1 s on 4 vCPUs (AMD EPYC).", "r²SCAN+rVV10 single point, 74 runs (spin-polarised): from 22 s (60 atoms, 4 k-points) to 3.0 min (100 atoms, 9 k-points) on 16 vCPUs, summing to 79 min.", "PBEsol+U single point (20 atoms, 16 k-points, spin-polarised): 15 s on 4 vCPUs (Intel Xeon 6975P-C).", "PBEsol+U single point (20 atoms, 72 k-points, spin-polarised): 11 s on 16 vCPUs (AMD EPYC).", "PBEsol+U relaxation (20 atoms, 16 k-points, spin-polarised, 4 steps): 24 s on 4 vCPUs (AMD EPYC).", "PBEsol+U single point with band energies (20 atoms, 72 k-points, bands at 38 k-points, spin-polarised): 29 s on 16 vCPUs (AMD EPYC).", "PBEsol+U single point with band energies (20 atoms, 72 k-points, bands at 3 k-points, spin-polarised): 39 s on 4 vCPUs (AMD EPYC).", "PBEsol+U DFPT permittivity and Born charges with their ground state (20 atoms, 54 k-points, 128-point k-mesh for the density and further k-points of its own for the field's response, spin-polarised): 2.0 min on 32 vCPUs (AMD EPYC).", "phono3py and FourPhonon, phonon Boltzmann transport with three-phonon scattering and randomly sampled four-phonon processes, after a fit of force constants to given forces (10 atoms, 882 three-phonon q-points): 4.9 min on 16 vCPUs (AMD EPYC).", "Together these used 24 vCPU-hours."]}}